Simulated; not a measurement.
{"material": "amorphous SiO₂/largely crystalline HfO₂ with an oxide layer of 75% Sc and 25% Gd", "family": "dipole layers between amorphous silica and largely crystalline hafnia", "design": {"dopant": "Sc", "codopant": "Gd", "share": 25}, "added_cations_1e14_per_cm2": {"Gd": 1.81, "Sc": 5.44}, "method": "Learned potentials made this structure. NEP89 quenched the two films, and PET-MAD relaxed them, and then, with every mass set to 25 u, melted the middle of the stack at 5000 K, held it at 3200 K for 4.5 ps, cooled it to 1400 K in 9 ps and then to 100 K, and relaxed it. r²SCAN in VASP at 420 eV (PAW, Γ point, dipole correction) then relaxed it for up to 12 steps, towards 0.12 eV/Å. Atoms tagged 0 stayed where the potentials put them, and those tagged 2 moved as one body. A threshold shift is the vacuum step of a blank, which is the same stack with a layer of HfO₂, less this stack's. The learned potential is poor for open 4f shells, so it melted Y in place of Gd, and only the DFT relaxation tells the two apart. There Gd is trivalent, with its 4f electrons held in the core, so their levels are left out of the gap. Our DFT code has no PAW file of Eu, Gd or Yb with 4f in the core, so VASP calculated these cells. The undoped ones are our DFT code's.", "check_against_measurements": "This method missed its check: for six elements, differences between mean shifts were 0.32 V off, where 0.25 was allowed and predicting no change gives 0.44. That supports a large change's direction, and not its size. The other quantities are unchecked. Measured with Gd alone, in other stacks: about −0.35 V from a cap of unknown dose, though +0.11 V without the gate's silicon overlayer (Caraveo-Frescas et al., Applied Physics Letters, 2012). Measured with Sc alone, in other stacks: −0.05 V for a whole film of its oxide, with fixed charge taken out (Adachi et al., ECS Transactions 11(4), 157, 2007).", "limits": "There is no silicon channel, gate metal or fixed charge, and the layer was put at the interface by hand. The potentials have no explicit long-range electrostatics. PET-MAD's energies favour large dipoles more than r²SCAN's do, so it probably exaggerates differences between layers. The slab's free faces can set its gap. The melt's height is fixed by an assumed volume for each oxide, which the added thickness mostly repeats.", "note": "This is one small glass. Its step scatters from glass to glass by 0.6 to 1.2 V, depending on the layer, so only the mean of many is a prediction. A state's shares are of its weight inside VASP's PAW spheres, and another division would give other shares.", "zero_of_the_shifts": "The blank only adds HfO₂ to HfO₂, which should shift nothing, yet its vacuum step lies 0.26 ± 0.05 V from that of the stack with no layer, for an unknown cause. So the zero of these shifts is unsure by about that much, and those from the blank were mostly more negative than the measured ones.", "threshold_shift_of_all_cells_V": {"mean": -0.302, "standard_error": 0.073, "cells": 128, "mean_from_the_stack_with_no_layer": -0.037}, "r2SCAN": {"vacuum_step_hafnia_less_silica_eV": 0.681, "slab_gap_eV": 3.03, "highest_filled_state_shares": {"O": 0.94, "Si": 0.0, "Hf": 0.06, "Sc": 0.0, "Gd": 0.0}, "lowest_empty_state_shares": {"O": 0.09, "Si": 0.03, "Hf": 0.07, "Sc": 0.8, "Gd": 0.0}, "threshold_shift_V": -1.657, "largest_force_left_eV_per_angstrom": 0.187, "dopants": {"Gd": {"effective_coordination_number": 3.99, "oxygen_bond_angstrom": 2.277, "share_of_its_oxygens_on_Si": 0.11, "share_of_its_oxygens_on_Hf": 0.89}, "Sc": {"effective_coordination_number": 4.16, "oxygen_bond_angstrom": 2.052, "share_of_its_oxygens_on_Si": 0.59, "share_of_its_oxygens_on_Hf": 0.45}}, "Si_O_Si_bridges": 40, "oxygens_on_one_Si": 16, "O_O_bonds": 0}, "structure_from_the_learned_potentials": {"cell_angstrom": [10.5, 10.5, 29.0], "elements": "O O O O O O Si O Si Si Si O O O O O Si Si Si O O O O O O Si Si Si O O O Si O O O O Si O O O O Si O O O O Si Si O O Si Si O O Si O O O O O Si Si Si Si O O O Si O O O Si O O Hf O O Hf O Hf O O O Hf O Hf O O O O Hf O Hf Hf Hf Hf O O O O O O Hf O O O Hf O Hf O O O O Hf O O Hf Hf O O O Hf O O Hf O Hf O O O Hf Hf O O O Hf Hf O O O O Hf O O O O Sc O O O Sc O O Sc Gd Sc Sc O O Gd O O Sc O", "tags": "10111001101101000101001001100010000101111001000010001111001111100101010121112212222122111221211121121122211112112222121221122112211122122111222111111111111111111111", "positions_angstrom": [[7.929, 2.461, 10.146], [5.072, 6.774, 6.613], [5.147, 6.38, 10.407], [9.642, 6.437, 12.05], [1.483, 1.04, 15.213], [7.881, 7.636, 6.275], [1.552, 8.604, 6.618], [4.891, 8.884, 9.984], [4.566, 4.989, 9.691], [4.148, 9.952, 6.45], [7.472, 9.636, 11.063], [1.009, 6.622, 10.111], [2.979, 3.093, 6.52], [3.958, 0.899, 13.84], [3.766, 5.393, 8.342], [9.77, 1.144, 8.707], [4.413, 2.364, 6.751], [4.627, 9.859, 11.248], [8.202, 1.289, 9.111], [5.925, 4.102, 9.536], [1.189, 4.68, 8.102], [5.832, 3.13, 6.443], [0.51, 10.071, 10.22], [2.469, 7.542, 7.482], [9.342, 5.638, 5.554], [0.771, 6.876, 11.724], [2.72, 1.759, 14.461], [9.357, 4.074, 6.001], [6.7, 7.83, 8.467], [0.802, 9.751, 7.481], [3.596, 4.349, 10.789], [0.252, 5.694, 8.963], [4.373, 0.968, 5.903], [9.897, 6.681, 7.962], [2.63, 5.498, 6.019], [7.147, 8.025, 10.957], [3.447, 0.871, 8.904], [6.157, 10.277, 11.789], [0.753, 8.438, 12.16], [7.646, 4.675, 11.493], [5.901, 4.871, 16.187], [7.42, 2.819, 6.723], [1.883, 1.278, 8.721], [8.686, 2.959, 17.505], [0.444, 3.66, 5.913], [4.423, 2.023, 8.34], [1.805, 4.212, 6.645], [0.62, 0.262, 8.721], [3.929, 8.974, 12.39], [3.784, 10.035, 8.043], [9.432, 7.019, 6.422], [6.34, 7.835, 6.889], [0.118, 0.485, 12.863], [9.712, 4.851, 9.878], [5.958, 7.695, 9.895], [1.799, 6.015, 12.631], [8.34, 2.939, 5.315], [7.462, 1.465, 7.656], [0.259, 7.341, 15.555], [3.821, 0.637, 10.532], [6.814, 3.463, 10.77], [9.418, 6.793, 16.254], [9.9, 3.63, 16.681], [3.541, 6.37, 7.068], [8.438, 3.956, 7.399], [7.702, 10.357, 9.665], [2.795, 9.296, 5.745], [9.255, 4.898, 11.434], [5.598, 9.187, 6.325], [8.865, 9.467, 11.859], [0.24, 7.899, 5.878], [0.019, 9.844, 11.767], [7.786, 3.109, 21.667], [3.986, 7.01, 14.782], [9.171, 6.551, 19.339], [5.412, 7.127, 17.524], [7.785, 10.11, 21.667], [3.947, 1.355, 22.164], [4.087, 3.462, 17.897], [1.282, 6.604, 23.259], [7.829, 1.357, 23.624], [10.314, 6.606, 21.865], [10.313, 3.106, 21.867], [2.491, 3.936, 16.828], [2.576, 4.855, 23.635], [1.282, 3.104, 23.26], [5.808, 9.045, 15.425], [8.094, 6.853, 15.264], [9.992, 0.072, 16.745], [7.829, 4.857, 23.622], [6.536, 3.104, 23.254], [7.568, 9.901, 17.891], [9.199, 4.856, 22.152], [8.192, 3.066, 19.452], [2.584, 6.723, 19.346], [9.426, 10.114, 18.776], [0.136, 1.355, 23.68], [0.67, 6.441, 19.257], [1.85, 5.116, 15.306], [5.39, 1.354, 23.685], [8.931, 8.473, 19.972], [3.767, 8.293, 20.035], [1.282, 10.104, 23.26], [0.135, 4.856, 23.681], [2.536, 6.608, 21.678], [0.95, 10.089, 18.942], [5.939, 6.832, 15.586], [7.157, 5.928, 18.983], [1.523, 10.154, 16.827], [10.312, 10.104, 21.868], [5.764, 1.333, 16.507], [2.443, 9.073, 15.318], [5.06, 10.105, 21.872], [6.536, 6.604, 23.253], [2.577, 1.358, 23.636], [5.389, 8.354, 23.685], [2.236, 7.1, 15.986], [9.199, 1.355, 22.152], [8.431, 9.487, 14.55], [2.534, 3.109, 21.676], [7.787, 6.609, 21.667], [4.853, 1.642, 18.308], [2.95, 5.813, 17.493], [2.577, 8.357, 23.634], [3.949, 8.354, 22.162], [4.971, 10.108, 18.698], [7.21, 10.402, 15.955], [5.389, 4.855, 23.685], [7.828, 8.356, 23.621], [4.083, 5.379, 19.825], [2.977, 10.126, 19.514], [5.441, 5.079, 18.364], [0.135, 8.354, 23.682], [5.06, 3.105, 21.872], [4.644, 4.377, 13.436], [6.536, 10.104, 23.254], [9.2, 8.355, 22.151], [9.029, 1.273, 19.848], [3.784, 1.357, 20.07], [2.937, 0.75, 17.654], [5.061, 6.604, 21.87], [3.947, 4.854, 22.163], [2.534, 10.111, 21.678], [9.23, 4.642, 20.028], [10.068, 3.904, 12.357], [7.78, 1.555, 14.896], [8.101, 7.872, 13.461], [2.284, 8.277, 17.723], [9.588, 5.243, 16.726], [5.9, 2.663, 11.806], [3.988, 2.989, 12.129], [10.157, 3.133, 15.136], [2.196, 2.72, 13.23], [9.786, 1.013, 14.638], [6.222, 8.47, 19.05], [0.952, 4.256, 13.68], [4.113, 9.374, 14.334], [0.77, 3.354, 17.523], [9.096, 7.614, 17.597], [5.867, 2.959, 15.051], [3.489, 2.772, 15.479], [6.213, 7.008, 13.478], [4.341, 6.2, 12.902], [6.268, 3.095, 18.985]]}, "structure_after_r2SCAN": {"cell_angstrom": [10.5, 10.5, 29.0], "elements": "O O O O O O Si O Si Si Si O O O O O Si Si Si O O O O O O Si Si Si O O O Si O O O O Si O O O O Si O O O O Si Si O O Si Si O O Si O O O O O Si Si Si Si O O O Si O O O Si O O Hf O O Hf O Hf O O O Hf O Hf O O O O Hf O Hf Hf Hf Hf O O O O O O Hf O O O Hf O Hf O O O O Hf O O Hf Hf O O O Hf O O Hf O Hf O O O Hf Hf O O O Hf Hf O O O O Hf O O O O Sc O O O Sc O O Sc Gd Sc Sc O O Gd O O Sc O", "tags": "10111001101101000101001001100010000101111001000010001111001111100101010121112212222122111221211121121122211112112222121221122112211122122111222111111111111111111111", "positions_angstrom": [[7.941, 2.464, 10.143], [5.072, 6.774, 6.613], [5.138, 6.354, 10.393], [9.688, 6.431, 11.982], [1.601, 1.025, 15.047], [7.881, 7.636, 6.275], [1.552, 8.604, 6.618], [4.903, 8.871, 9.974], [4.556, 4.953, 9.683], [4.148, 9.952, 6.45], [7.48, 9.643, 11.05], [1.018, 6.647, 10.059], [2.979, 3.093, 6.52], [4.019, 0.805, 13.616], [3.766, 5.393, 8.342], [9.77, 1.144, 8.707], [4.413, 2.364, 6.751], [4.631, 9.824, 11.265], [8.202, 1.289, 9.111], [5.928, 4.067, 9.585], [1.189, 4.68, 8.102], [5.832, 3.13, 6.443], [0.545, 10.015, 10.164], [2.469, 7.542, 7.482], [9.342, 5.638, 5.554], [0.806, 6.903, 11.671], [2.825, 1.703, 14.262], [9.357, 4.074, 6.001], [6.7, 7.83, 8.467], [0.802, 9.751, 7.481], [3.508, 4.222, 10.618], [0.252, 5.694, 8.963], [4.373, 0.968, 5.903], [9.897, 6.681, 7.962], [2.63, 5.498, 6.019], [7.163, 8.023, 10.94], [3.447, 0.871, 8.904], [6.162, 10.267, 11.78], [0.77, 8.447, 12.13], [7.68, 4.702, 11.48], [6.002, 4.801, 15.969], [7.42, 2.819, 6.723], [1.883, 1.278, 8.721], [8.922, 2.855, 17.28], [0.444, 3.66, 5.913], [4.423, 2.023, 8.34], [1.805, 4.212, 6.645], [0.62, 0.262, 8.721], [4.026, 8.831, 12.383], [3.784, 10.035, 8.043], [9.432, 7.019, 6.422], [6.34, 7.835, 6.889], [0.187, 0.54, 12.729], [9.716, 4.833, 9.844], [5.96, 7.675, 9.899], [1.86, 6.046, 12.532], [8.34, 2.939, 5.315], [7.462, 1.465, 7.656], [0.337, 7.32, 15.473], [3.827, 0.595, 10.52], [6.849, 3.461, 10.818], [9.48, 6.694, 16.076], [10.136, 3.603, 16.556], [3.541, 6.37, 7.068], [8.438, 3.956, 7.399], [7.662, 10.368, 9.641], [2.795, 9.296, 5.745], [9.289, 4.887, 11.405], [5.598, 9.187, 6.325], [8.908, 9.486, 11.764], [0.24, 7.899, 5.878], [0.049, 9.847, 11.713], [8.007, 3.093, 21.335], [4.134, 7.048, 14.79], [9.449, 6.48, 19.068], [5.826, 6.949, 17.518], [8.006, 10.094, 21.336], [4.168, 1.34, 21.832], [4.28, 3.38, 17.625], [1.503, 6.589, 22.927], [8.05, 1.342, 23.292], [10.535, 6.591, 21.533], [10.534, 3.09, 21.535], [2.716, 3.93, 16.588], [2.798, 4.839, 23.303], [1.503, 3.089, 22.928], [5.975, 8.955, 15.437], [8.228, 6.593, 15.008], [10.072, 0.071, 16.512], [8.05, 4.841, 23.29], [6.758, 3.088, 22.922], [7.74, 9.995, 17.771], [9.42, 4.84, 21.82], [8.328, 3.218, 19.188], [2.835, 6.672, 19.134], [9.583, 10.203, 18.635], [0.357, 1.339, 23.348], [0.896, 6.54, 18.888], [1.994, 5.135, 15.13], [5.611, 1.338, 23.353], [9.191, 8.444, 19.675], [3.986, 8.259, 19.74], [1.504, 10.088, 22.928], [0.356, 4.84, 23.349], [2.757, 6.593, 21.346], [1.105, 10.104, 18.659], [6.104, 6.787, 15.524], [7.514, 5.215, 18.752], [1.61, 10.13, 16.608], [10.533, 10.089, 21.537], [5.869, 1.219, 16.146], [2.495, 9.024, 15.109], [5.281, 10.089, 21.54], [6.757, 6.588, 22.921], [2.798, 1.342, 23.304], [5.61, 8.338, 23.353], [2.328, 7.09, 15.867], [9.42, 1.34, 21.82], [8.452, 9.311, 14.407], [2.755, 3.094, 21.345], [8.008, 6.593, 21.335], [5.026, 1.544, 18.0], [3.165, 5.793, 17.278], [2.798, 8.342, 23.302], [4.17, 8.339, 21.83], [5.12, 10.033, 18.361], [7.418, 10.354, 15.809], [5.61, 4.839, 23.353], [8.05, 8.341, 23.29], [4.29, 5.277, 19.584], [3.138, 10.068, 19.197], [5.658, 4.877, 18.142], [0.356, 8.338, 23.35], [5.281, 3.089, 21.54], [4.617, 4.497, 13.215], [6.757, 10.088, 22.922], [9.421, 8.339, 21.82], [9.239, 1.366, 19.616], [3.977, 1.284, 19.74], [3.099, 0.669, 17.334], [5.282, 6.588, 21.538], [4.168, 4.839, 21.832], [2.755, 10.095, 21.346], [9.654, 4.616, 19.766], [10.102, 3.888, 12.306], [7.97, 1.498, 14.684], [8.164, 7.751, 13.296], [2.502, 8.292, 17.536], [9.823, 5.211, 16.672], [6.014, 2.667, 11.928], [4.025, 3.016, 12.051], [10.354, 3.184, 14.977], [2.25, 2.664, 13.05], [9.956, 1.126, 14.528], [6.443, 8.545, 18.969], [1.09, 4.26, 13.542], [4.281, 9.346, 14.358], [1.042, 3.308, 17.32], [8.912, 7.471, 17.365], [6.076, 2.904, 14.742], [3.644, 2.752, 15.199], [6.265, 7.009, 13.392], [4.371, 6.378, 12.861], [6.428, 2.844, 18.685]]}, "run_times": ["melt and quench of 2 cells with the learned potential PET-MAD, 64 runs (164 atoms): 2,049 to 6,253 s each on 4 vCPUs (AMD EPYC, Intel Xeon).", "r²SCAN relaxation in VASP, 128 runs (164 atoms): 1,185 to 4,456 s each on 16 vCPUs (AMD EPYC, Intel Xeon).", "HSE06 single point in VASP, 4 runs (164 atoms): 1,251 to 1,996 s each on 16 vCPUs (AMD EPYC, Intel Xeon)."]}